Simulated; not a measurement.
{"formula": "Ti4MoCo5", "space_group": "P4/mmm", "property": "electric field gradients and quadrupole couplings", "method": {"name": "r²SCAN", "program": "dft", "known_error": "In our tests on 74 crystals, none a known magnet or with a U, 83 quadrupole couplings lay typically 10% from the measured ones, but small ones can be far off, and in four salts with nearly degenerate d orbitals Fe's Mössbauer splittings were mostly 1.6 to 3 times too large."}, "notes": ["The gradients are for atoms at rest. Vzz is the tensor's principal value of largest size. A coupling is the size of eQVzz/h, for the isotope's tabulated quadrupole moment Q (Stone, IAEA, INDC(NDS)-0833, 2021). A site's number counts its element's sites in the structure's order.", "The gradients are those of the magnetic state, whose order, uneven filling of the orbitals or slight distortion can give a site a gradient or an asymmetry that the structure's symmetry forbids. Where it makes a site's atoms differ, the largest is given. An NQR line leaves out the hyperfine field of that order, which would split it.", "The remaining notes are on the crystal's structure and ground state.", "r²SCAN puts the magnetic metals Cr, Fe and Co too low in energy beside many of their compounds, so one that has been made can seem unstable, most of all where that element is among its competing phases.", "r²SCAN can give a metal moments that are too large, or that the real one lacks, and can choose the wrong order."], "caution": "Some of these results are doubtful; see the notes after them.", "values": {"sites": {"Ti1": {"Vzz_1e21_V_per_m2": -0.33, "asymmetry": 0.0, "isotope": "49Ti", "quadrupole_coupling_size_MHz": 1.99, "highest_NQR_line_MHz": 0.426}, "Ti2": {"Vzz_1e21_V_per_m2": -0.09, "asymmetry": 0.0, "isotope": "49Ti", "quadrupole_coupling_size_MHz": 0.523, "highest_NQR_line_MHz": 0.112}, "Mo": {"Vzz_1e21_V_per_m2": 0.2, "asymmetry": 0.0, "isotope": "95Mo", "quadrupole_coupling_size_MHz": 0.108, "highest_NQR_line_MHz": 0.032}, "Co1": {"Vzz_1e21_V_per_m2": 0.11, "asymmetry": 0.0, "Vzz_axis": "along c", "isotope": "59Co", "quadrupole_coupling_size_MHz": 1.14, "highest_NQR_line_MHz": 0.245}, "Co2": {"Vzz_1e21_V_per_m2": -0.62, "asymmetry": 0.0, "Vzz_axis": "along c", "isotope": "59Co", "quadrupole_coupling_size_MHz": 6.3, "highest_NQR_line_MHz": 1.35}, "Co3": {"Vzz_1e21_V_per_m2": -0.3, "asymmetry": 0.0, "Vzz_axis": "along c", "isotope": "59Co", "quadrupole_coupling_size_MHz": 3.03, "highest_NQR_line_MHz": 0.649}}}, "structure": {"cell": {"a": 2.996, "c": 14.894}, "sites": [["Ti", "2g", 0, 0, 0.2001], ["Ti", "2g", 0, 0, 0.3999], ["Mo", "1a", 0, 0, 0], ["Co", "1d", 0.5, 0.5, 0.5], ["Co", "2h", 0.5, 0.5, 0.1006], ["Co", "2h", 0.5, 0.5, 0.299]], "relaxed_in": "r²SCAN", "starting_structure": "a calculated one from the Alexandria database"}, "ground_state": {"method": "r²SCAN", "program": "dft", "energy_above_hull_meV_per_atom": 32, "magnetic_order": "ferromagnetic"}, "notes_on_the_results": {"notes": ["At Co1, a coarser mesh of k-points changes the gradient by 25%.", "By Löwdin's projections, Co1's d orbitals hold 7.78 electrons, and dxy + dx²−y² − (dxz + dyz)/2 − dz² is 0.00, with z along the axis of Vzz; Co2's d orbitals hold 7.70 electrons, and dxy + dx²−y² − (dxz + dyz)/2 − dz² is −0.01, with z along the axis of Vzz; Co3's d orbitals hold 7.78 electrons, and dxy + dx²−y² − (dxz + dyz)/2 − dz² is 0.00, with z along the axis of Vzz. These counts move charge from anions to cations, so they compare only between sites with like neighbours, and to about 0.03 electron. A positive imbalance makes Vzz more positive, but uneven p orbitals, which aren't counted, often outweigh it.", "At Ti1, Ti2 and Mo, a coarser mesh of k-points may change the gradient by up to a quarter, or by 0.04 × 10²¹ V/m² where it is small."]}, "run_times": {"this_property": ["r²SCAN single point with electric field gradients, 2 runs (10 atoms, spin-polarised): 39 s (1,350 k-points) and 82 s (2,888 k-points) on 16 vCPUs (AMD EPYC).", "r²SCAN single point (10 atoms, 676 k-points, spin-polarised): 62 s on 4 vCPUs (AMD EPYC).", "Together these used 36 vCPU-minutes."]}}